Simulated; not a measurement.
{"fragment": "Ru(C2H5)Cp(CO)2", "formula": "RuC9H10O2", "covered_by": "O*, 8 in the cell, or 5.0 a nm²", "abbreviations": {"Cp": "cyclopentadienyl, C5H5"}, "face": "Ru(0001)", "about": "Part of a network of reactions for the thermal atomic layer deposition of Ru on itself. The slab was cut from the crystal at rev-vdW-DF2's lattice (a = 2.711, c = 4.276 Å), and is 6.4 Å thick, with its lowest 50% of atoms held. In rev-vdW-DF2's tests of this slab with Cl, CO and an adatom, a finer k-mesh than the energies' moved an energy of adsorption by up to 0.01 eV (0.5%), a wider cell (where the site was the same) by 0.01 eV (0.6%), and more held layers by 0.07 eV (3.3%), where the percentages are of those energies' mean size.", "method": "Plane-wave PAW DFT in our DFT code. rev-vdW-DF2 made the structures and vibrations, from starts that learned potentials proposed, and r²SCAN+rVV10, optB88-vdW and RPBE are single points on those structures. optB88-vdW is close kin to rev-vdW-DF2, so their agreement shows little. RPBE has no dispersion, so it binds large fragments too weakly, to the slab and to each other. A star marks what is adsorbed. Energies are electronic, with no zero-point energy unless they say so. PET-MAD ran with D3 dispersion. The slab is Ru100, with its lowest 50 atoms held, in a cell of 1.59 nm² by 27.5 Å, with a dipole correction. Its k-mesh is 2×2 shifted for structures and 3×3 shifted for energies, which are extrapolated from a Gaussian smearing of 0.2 eV. Each energy had a search for lower electronic states. rev-vdW-DF2's also tested for a magnet, and the other methods have spin only where it found one. In a bond or a structure the slab's atoms are marked (s) and the layer's (l), and z is from the slab's highest atom under the layer alone. Atoms count as bonded within 1.22 times the sum of their covalent radii plus 0.1 Å, and hollows of different stacking aren't told apart. Wavenumbers are with the slab held still, so by the reduced mass the stretch of a bond to one of its atoms is too low, by up to about half where that atom is much the lighter. The layer is held still too, so the stretch of a heavy atom's bond to one of its light atoms can be several times too low. The layer's copies are spectators, and whatever the equation names is added to them. Every structure has that same count, which stay whole on the slab but are arranged anew, and its energy is taken against the layer alone, as its own search arranged it, which needn't be the lowest way. What is added can squeeze the spectators into the rest of a small cell, which can cost more than on a wide face at this coverage. Only a metal atom that is added, bare or in a complex, may bond to spectators, and not if one of its ligands is their like. Any other bond to one counts as another species, and so as another step. Whether such a layer would form, or last at a process's temperature, isn't tested here.", "the_layer_alone_in_rev-vdW-DF2": {"copies_by_their_bonds": {"O to 3 Ru": 8}}, "known_errors": ["Against 9 binding energies of H, O and small molecules on Ru, Rh and Ir, derived from measurements, the mean absolute error was 0.33 eV (29% of the mean size) in rev-vdW-DF2, 0.49 (43%) in r²SCAN+rVV10, 0.33 (29%) in optB88-vdW and 0.29 (25%) in RPBE. In rev-vdW-DF2, all of them were too strong. RPBE's error is mostly that of NH₃ and two alkanes, which it binds too weakly or not at all. In rev-vdW-DF2, 7 differences between them of over 0.2 eV (0.61 on average) were 25% off, and 100% had the right sign. So rev-vdW-DF2 missed our pass mark (0.2 eV and 25%, with differences under 50% off and 85% right in sign). Trends between faces are barely tested. No measured case had a halogen, a precursor or a large ligand, or was on Mo or a compound.", "In all 26 whole reactions that were checked against tabulated enthalpies (of metal halides, carbonyls and RuO₄), all four methods put the way from the gaseous precursor to the film too far uphill, by a mean 1.6 to 1.9 eV a molecule (47% to 57% of the mean size). Their spread doesn't show this error, and how it's shared among the steps is unknown.", "That check is of clean faces. Among spectators only two values were checked, water's binding among O on Ru and CO's barrier to burning among O on Rh (with 0.44 of a layer, against the measured 0.5), and the mean absolute error was 0.18 eV (20% of the mean size) in rev-vdW-DF2, 0.33 (37%) in r²SCAN+rVV10, 0.18 (21%) in optB88-vdW and 0.27 (30%) in RPBE. These are too few for a pass.", "A lower arrangement may exist. A fragment that is no step's reactant has seldom had such a start.", "Of 161 random states and tops on covered faces, a search twice as long from another seed found one lower by over 0.1 eV for 29 (18%), by 1.12 eV at most, and only a higher one for 25. It found one for 1 of the 2 that had none.", "In 14 random cases with no spin in the narrower cells, VASP's r²SCAN+rVV10 gave the saddles' heights over their two ends within 0.008 eV of this program's on average (1.0% of their mean size), and 0.04 eV at worst."], "search": "The learned potential PET-MAD relaxed 56 starts, and then 32 changes to the lowest. The starts brought the free molecule down onto the layer or into a hole in it, or took its poses from the clean face, so a lower form may lie behind a barrier. Another learned potential relaxed the lowest again. DFT relaxed 6 of the proposed structures. The given state is from one that was taken from the path of a step.", "reaction": "Ru(C2H5)Cp(CO)2(g) → Ru(C2H5)Cp(CO)2*", "its_energy_eV": {"covered": {"rev-vdW-DF2": -2.25, "r²SCAN+rVV10": -2.67, "optB88-vdW": -2.16, "RPBE": 0.32, "range": "2.99 eV, 162% of their mean size (0.51 eV without RPBE)", "signs": "differ, but only by RPBE's"}, "clean": {"rev-vdW-DF2": -2.81, "r²SCAN+rVV10": -3.31, "optB88-vdW": -2.64, "RPBE": -0.34}}, "rise_from_the_clean_face_eV": {"rev-vdW-DF2": 0.56, "r²SCAN+rVV10": 0.65, "optB88-vdW": 0.49, "RPBE": 0.66, "range": "0.17 eV, 29% of their mean size (0.16 eV without RPBE)", "signs": "agree"}, "entrance": "PET-MAD pressed the molecule through the layer onto the slab and lifted it off in several ways, and DFT relaxed only the highest point of the lowest one or two, with the height of its centre held and springs that keep its bonds from stretching far, which can raise it. A point whose layer then moved by over 0.8 Å is passed over, so the easiest way in may be lower. It lay 3.8 Å from the slab, and at -0.27 eV against the free molecule in rev-vdW-DF2. So no clear barrier over the gas was seen, but the potential may hide one further in.", "in_rev-vdW-DF2": {"bonded": "Ru to 3 Ru; C to 3 Ru; O to 1 Ru; C to 1 Ru", "bonded_on_the_clean_face": "Ru to 3 Ru; C to 3 Ru (×2); O to 1 Ru (×2)", "bonds_to_the_slab_Å": {"Ru1–Ru(s)": [2.73, 2.86, 2.95], "C19–Ru(s)": [2.04, 2.35, 2.5], "O20–Ru(s)": [2.21], "C21–Ru(s)": [1.96]}, "own_bonds_Å": {"Ru1–C2": 2.24, "C2–C5": 1.51, "Ru1–C9": 2.25, "Ru1–C11": 2.29, "C9–C11": 1.42, "Ru1–C13": 2.32, "C11–C13": 1.43, "Ru1–C15": 2.29, "C13–C15": 1.43, "Ru1–C17": 2.23, "C9–C17": 1.43, "C15–C17": 1.43, "Ru1–C19": 2.03, "C19–O20": 1.24, "Ru1–C21": 2.11, "C21–O22": 1.21}, "bader_charge_e": -0.46, "bader_charges_e": {"Ru1": 0.66, "C2": -0.12, "C5": 0.03, "C9": -0.07, "C11": -0.08, "C13": -0.1, "C15": -0.09, "C17": -0.09, "C19": 0.45, "O20": -1.08, "C21": 0.63, "O22": -1.1}, "work_function_eV": {"the_layer_alone": 5.69, "with_it": 4.76}, "wavenumbers_cm-1": "43 60 71 74 90 102 128 140 151 174 205 210 256 272 298 307 314 337 345 358 392 404 420 494 561 574 578 684 799 816 822 843 857 912 916 934 943 990 998 1016 1040 1053 1107 1149 1218 1241 1336 1346 1363 1402 1408 1422 1429 1438 1449 1618 2919 2959 2977 3013 3029 3032 3130 3145 3154 3165", "to_the_nearest_spectators_Å": ["H16–O(l) 2.27", "H4–O(l) 2.75", "H6–O(l) 2.94"], "structure_Å": "Ru1 0.00 0.00 2.33; C2 1.09 -1.73 3.24; H3 0.31 -2.25 3.83; H4 1.35 -2.38 2.40; C5 2.32 -1.41 4.06; H6 3.11 -0.93 3.47; H7 2.74 -2.36 4.45; H8 2.11 -0.77 4.94; C9 -0.50 0.25 4.51; H10 -0.27 -0.52 5.23; C11 -1.73 0.37 3.79; H12 -2.59 -0.29 3.86; C13 -1.63 1.53 2.95; H14 -2.44 1.94 2.34; C15 -0.34 2.11 3.15; H16 0.03 3.02 2.68; C17 0.36 1.31 4.10; H18 1.37 1.50 4.46; C19 1.82 0.46 1.58; O20 2.76 1.12 2.04; C21 -1.18 -1.64 1.73; O22 -1.76 -2.54 2.30; Ru(s) -1.08 -0.82 -0.04; Ru(s) 1.59 -0.80 -0.02; Ru(s) 0.28 1.51 -0.08; Ru(s) 3.08 1.52 -0.10; O(l) 0.30 4.72 1.20; O(l) 0.40 -4.67 1.21; O(l) 4.33 -2.31 1.18"}, "run_times": ["a search for a fragment's layers with the learned potential PET-MAD (137 atoms): 3,325 s on 16 vCPUs (AMD EPYC).", "anneals by molecular dynamics, and relaxations with a learned potential, and not DFT (108 atoms): 91 s on one shared H100.", "relaxations with a learned potential, and not DFT, 2 runs (108 to 130 atoms): 1 to 2 s each on one shared H100.", "rev-vdW-DF2 relaxation of a slab in our DFT code, 10 runs (108 to 130 atoms): 76 to 1,541 s each on 16 vCPUs (AMD EPYC, Intel Xeon).", "rev-vdW-DF2 single point on a slab in our DFT code, with a search for lower electronic states, 3 runs (108 atoms): 48 to 780 s each on 16 vCPUs (AMD EPYC).", "a search for a fragment's poses with the learned potential PET-MAD (122 atoms): 853 s on 16 vCPUs (AMD EPYC).", "a search for a fragment's poses among spectators with the learned potential PET-MAD (130 atoms): 1,267 s on 16 vCPUs (AMD EPYC).", "r²SCAN+rVV10 single point on a slab in our DFT code, with a search for lower electronic states, 3 runs (108 to 130 atoms): 284 to 3,052 s each on 16 vCPUs (AMD EPYC, Intel Xeon).", "optB88-vdW single point on a slab in our DFT code, with a search for lower electronic states, 3 runs (108 to 130 atoms): 93 to 349 s each on 16 vCPUs (AMD EPYC, Intel Xeon).", "RPBE single point on a slab in our DFT code, with a search for lower electronic states, 3 runs (108 to 130 atoms): 75 to 485 s each on 16 vCPUs (AMD EPYC, Intel Xeon).", "a run of our DFT code that needed more memory, 2 runs (130 atoms): 1,834 to 2,605 s each on 16 vCPUs (Intel Xeon).", "rev-vdW-DF2 single point on a slab in our DFT code, with a search for lower electronic states, 2 runs (130 atoms): 897 to 2,606 s each on 32 vCPUs (Intel Xeon).", "rev-vdW-DF2 force constants of an adsorbate by finite differences in our DFT code, 4 runs (130 atoms): 1,134 to 3,327 s each on 16 vCPUs (AMD EPYC, Intel Xeon).", "rev-vdW-DF2 relaxation with a molecule's height held in our DFT code, with the learned potential PET-MAD choosing the steps, 2 runs (130 atoms): 358 to 782 s each on 16 vCPUs (AMD EPYC, Intel Xeon)."]}